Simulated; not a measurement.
{"formula": "RbUOSe2", "space_group": "P2_1/m", "property": "relaxed structure and formation energy", "method": {"name": "r²SCAN+rVV10", "program": "dft", "known_error": "On compounds of Pa to Cm in our tests, with or without rVV10, it missed over 50 measured formation enthalpies by 0.07 to 0.08 eV per atom and 147 volumes by 2.2% on average. Its competing phases and elements may have used any of our builds. Put on one zero, their energies agreed within 0.13 meV per atom in nine of ten, but about one magnetic run in fifty ended in another state."}, "notes": ["A learned potential took the relaxation's first steps, and DFT finished it. No distortion of lower symmetry was looked for, except any that an order of spins or orbitals brings, so the crystal may be unstable against one.", "The values with spin–orbit coupling rest on a further run, with no atom moved and the spins started along c. All the others leave it out. With Pa to Cm we haven't tested the coupling's effect on the formation energy against measurement, and it can differ much between functionals and between programs.", "The hull is built from a list of measured and predicted phases of these elements, in the same method. Most of those were relaxed by a learned potential and then loosely by DFT, which in a few left the potential's cell as it was.", "In our tests the cohesive energies of Th to Cm missed by up to 1 eV per atom.", "A label such as Se1 counts that element's sites, in the structure's order.", "Our list of phases has no other structure of this formula, so none was compared.", "A partly filled 5f shell has several states in r²SCAN, and a calculation can end in one that is up to 0.1 eV per atom above the lowest, with another gap and another ranking of the magnetic orders.", "The moments on uranium are the spins alone, without the orbital moment, which opposes the spin and is usually as large or larger. The real moments on uranium, and their order, may be quite different, or they may vanish.", "Uranium has no stable isotope, so this crystal is radioactive.", "Its gap is called direct or indirect in the zone of the magnetic cell, which is twice as large as the crystal's primitive cell and folds its bands. r²SCAN puts the filled 5f levels of uranium too high and the empty ones too low, so the real gap may be much wider than r²SCAN's.", "With spin–orbit coupling a gap in r²SCAN+rVV10 is usually too narrow, so it needn't be nearer the real one than the gap without.", "r²SCAN+rVV10 can choose the wrong magnetic order, or give one to a crystal that really has none."], "structure": {"cell": {"a": 7.642, "b": 4.255, "c": 9.183, "beta": 105.4}, "sites": [["Rb", "2e", 0.1843, 0.25, 0.316], ["U", "2e", 0.3095, 0.25, 0.8244], ["O", "2e", 0.0609, 0.25, 0.7656], ["Se", "2e", 0.6605, 0.25, 0.3651], ["Se", "2e", 0.6918, 0.25, 0.9601]], "relaxed_in": "r²SCAN+rVV10", "before_relaxation": {"source": "a calculated one from the Alexandria database", "space_group": "P2_1/m", "cell": {"a": 7.953, "b": 4.25, "c": 9.485, "beta": 106.63}, "sites": [["Rb", "2e", 0.1857, 0.25, 0.3147], ["U", "2e", 0.3123, 0.25, 0.826], ["O", "2e", 0.0677, 0.25, 0.7661], ["Se", "2e", 0.6573, 0.25, 0.3584], ["Se", "2e", 0.6829, 0.25, 0.9624]]}}, "values": {"formation_energy_eV_per_atom": -2.016, "energy_above_hull_meV_per_atom": 70, "cohesive_energy_eV_per_atom": 5.03, "band_gap_eV": 1.04, "gap_is_direct": true, "least_direct_gap_eV": 1.04, "density_g_per_cm3": 5.74, "volume_Å3_per_atom": 28.79, "magnetic_order": "antiferromagnetic", "kind_of_order_is_decided_in_this_method": true, "net_moment_μB_per_formula_unit": 0.0, "formation_energy_with_spin_orbit_eV_per_atom": -2.033, "band_gap_with_spin_orbit_eV": 0.81, "dimensions_of_bonding": 3, "is_polar": false, "nearest_neighbours_Å": {"U–O": 1.83, "Rb–O": 2.8, "U–Se": 2.8}, "neighbours": {"Rb": "2 O at 2.80 Å (99° apart) and 5 Se (1 at 3.55, 2 at 3.56 and 2 at 3.62 Å) [1 more Se at 4.15 Å]", "U": "1 O at 1.83 Å and 5 Se (2 at 2.80, 1 at 2.86 and 2 at 2.91 Å) [UOSe₅ octahedron, uneven bonds, angles 83 to 99°]", "O": "1 U at 1.83 Å and 2 Rb at 2.80 Å", "Se1": "2 U at 2.80 Å (99° apart) and 3 Rb (1 at 3.55 and 2 at 3.56 Å)", "Se2": "3 U (1 at 2.86 and 2 at 2.91 Å) and 2 Rb at 3.62 Å"}, "lowest_mixture_of_other_formulas": [{"formula": "UOSe", "space_group": "P4/nmm", "share_of_atoms": 0.429, "formation_energy_eV_per_atom": -2.705, "structure_is_from": "the Materials Project"}, {"formula": "Rb3USe4", "space_group": "P2/c", "share_of_atoms": 0.229, "formation_energy_eV_per_atom": -1.481, "structure_is_from": "Alexandria"}, {"formula": "Rb2UO2Se2", "space_group": "C2/m", "share_of_atoms": 0.2, "formation_energy_eV_per_atom": -2.249, "structure_is_by_analogy": true}, {"formula": "Rb2Se3", "space_group": "Cmc2_1", "share_of_atoms": 0.143, "formation_energy_eV_per_atom": -0.967, "structure_is_from": "the Materials Project"}], "energy_above_that_mixture_meV_per_atom": 70}, "notes_on_the_results": {"notes": ["Through its 1 O and 5 Se, U shares edges with 4 U. That count leaves out Rb.", "The formation energy is relative to bcc Rb, α-U, O₂ molecules and trigonal Se."]}, "run_times": {"relaxation_and_ground_state": ["The learned potential PET-OMat, first guess at the structure, which DFT may not use (10 atoms): 7 s on 4 vCPUs (Intel Xeon).", "r²SCAN+rVV10 single point, 6 runs (10 atoms): from 16 s (48 k-points, light settings) to 39 s (48 k-points, spin-polarised, light settings) on 4 vCPUs (Intel Xeon), summing to 2.8 min.", "r²SCAN+rVV10 single point, 11 runs (spin-polarised): from 6 s (20 atoms, 24 k-points, light settings) to 26 s (10 atoms, 144 k-points) on 16 vCPUs, summing to 2.1 min.", "r²SCAN+rVV10 relaxation (10 atoms, 60 k-points, spin-polarised, 8 steps): 63 s on 16 vCPUs (AMD EPYC).", "r²SCAN+rVV10 single point with band energies, 3 runs (20 atoms, spin-polarised): from 8 s (12 k-points, bands at 12 k-points) to 2.2 min (72 k-points, bands at 54 k-points) on 16 vCPUs, summing to 3.1 min.", "r²SCAN+rVV10+SOC single point with band energies, 2 runs (20 atoms, 12 k-points): 32 s (bands at 12 k-points) and 70 s (with a search for the band edges over many further k-points) on 16 vCPUs.", "Together these used 2.3 vCPU-hours."]}}